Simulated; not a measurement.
{"formula": "SmPd2Al3", "space_group": "P6/mmm", "property": "relaxed structure and ground state", "method": {"name": "PBE+D3", "program": "our DFT code", "in_general": "The crystal is relaxed with density functional theory in our DFT code, a plane-wave PAW code, using PBE+D3, with spin. That is PBE, a GGA functional, with the D3(BJ) correction for dispersion forces. DFT starts from a learned potential's guess (PET-MAD or PET-OMat) where that lies near the starting structure, and from the starting structure too where the guess goes far. A few collinear magnetic orders are tried wherever a moment survives, and the relaxation keeps the starting symmetry unless such an order lowers it. All this is at 0 K, for perfectly ordered crystals, without zero-point energy, spin–orbit coupling or a Hubbard U.", "caveats": ["Holding 4f in the core can leave false steps in formation energy against La and Lu, which keep it in the valence. We haven't measured them in PBE+D3. A frozen 4f shell overstates the lanthanides' contraction. In our r²SCAN tests against measured cells, insulators' volumes were typically 2% too large with Pr or Nd and 1 to 2% too small with Dy to Tm, against 0.5% too large with Y, La or Lu.", "Our PAW files hold the 4f electrons of Sm in the core, as those of a trivalent ion, so its 4f moments and levels are left out unless a method treats that shell by name."]}, "notes": ["Sm is calculated as trivalent, with its 4f electrons held in the core, so their moment and levels are left out. Its PAW file is pslibrary's, regenerated by Quantum ESPRESSO 7.5's atomic code with an added f projector that was set by agreement with VASP.", "Holding 4f in the core can leave false steps in formation energy against La and Lu, which keep it in the valence. We haven't measured them in PBE+D3. A frozen 4f shell overstates the lanthanides' contraction. In our r²SCAN tests against measured cells, insulators' volumes were typically 2% too large with Pr or Nd and 1 to 2% too small with Dy to Tm, against 0.5% too large with Y, La or Lu."], "structure": {"cell": {"a": 5.373, "c": 4.192}, "sites": [["Sm", "1a", 0, 0, 0], ["Pd", "2c", "1/3", "2/3", 0], ["Al", "3g", 0.5, 0, 0.5]], "relaxed_in": "PBE+D3", "starting_structure": "a measured one from the Crystallography Open Database", "before_relaxation": {"space_group": "P6/mmm", "cell": {"a": 5.413, "c": 4.2}, "sites": [["Sm", "1a", 0, 0, 0], ["Pd", "2c", "1/3", "2/3", 0], ["Al", "3g", 0.5, 0, 0.5]]}}, "values": {"volume_Å3_per_atom": 17.47, "density_g_per_cm3": 7.04, "formation_energy_eV_per_atom": -0.841, "band_gap_eV": 0.0, "magnetic_order_without_4f_moments": "none"}, "measured": ["Measured at an unlisted temperature: a = 5.413 Å and c = 4.200 Å (Physik (Berlin) 186, 661, 1993; COD 1522065). The relaxed volume is 1.7% smaller."], "notes_on_the_results": {"notes": ["Relaxed SmPd₂Al₃: space group P6/mmm, 6 atoms in the primitive cell, 17.47 Å³ per atom, 7.04 g/cm³", "Neighbours: Sm has 6 Pd at 3.10 Å and 12 Al at 3.41 Å. Pd has 6 Al at 2.61 Å, 3 Sm at 3.10 Å and 3 Pd at 3.10 Å. Al has 4 Pd at 2.61 Å, 4 Al at 2.69 Å and 4 Sm at 3.41 Å [icosahedron].", "Formation energy: −0.841 eV per atom, from rhombohedral Sm (space group R-3m), fcc Pd (space group Fm-3m) and fcc Al (space group Fm-3m).", "Magnetism: no moments. No lower state came from starting with parallel spins. Sm's 4f moment is left out, since its 4f electrons are held in the core.", "Band gap (PBE+D3): none, so it is a metal. The density of states at the Fermi level, averaged over about 0.1 eV, is 0.42 per eV per atom."]}, "run_times": {"this_calculation": ["The learned potential PET-OMat, first guess at the structure, which DFT may not use (6 atoms): 8 s on 4 vCPUs (AMD EPYC).", "Our DFT code, PBE+D3 single point, 5 runs (6 atoms): from 3 s (441 k-points, light settings) to 7 s (441 k-points, spin-polarised, light settings) on 4 vCPUs (AMD EPYC), summing to 23 s.", "Our DFT code, PBE+D3 relaxation, 2 runs (6 atoms): 15 s (441 k-points, 5 steps) and 17 s (972 k-points, 4 steps) on 4 vCPUs (AMD EPYC).", "Our DFT code, PBE+D3 single point with band energies (6 atoms, 640 k-points, bands at 171 k-points): 7 s on 4 vCPUs (AMD EPYC).", "s-dftd3, D3 dispersion energies at several volumes (6 atoms): 1 s on 4 vCPUs (AMD EPYC).", "Together these used 4.7 vCPU-minutes."]}}